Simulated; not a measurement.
{"material": "GaN with La on 8.33% of the cation sites, as a (0001) film at -3% biaxial strain", "wanted": "its permittivity, stiffness and piezoelectric constants", "series": ["GaN with 4 X on cation sites, in a cell of 48 formula units, as a film at -3% strain: the element X changes", "Wurtzites with 4 La on cation sites, in a cell of 48 formula units, as a film at -3% strain: the host changes", "GaN with 4 La on cation sites, in a cell of 48 formula units, as a film: the strain changes", "GaN with n La on cation sites, in a cell of 48 formula units, as a film at -3% strain: the number n changes"], "method": "Plane-wave PAW DFT in our DFT code, at 0 K, in a neutral periodic cell of 48 formula units, Ga44La4N48, with a smooth cutoff centred at 570 eV (510 in HSE06). Structures were searched with the learned potential PET-MAD, and relaxed on the forces of r²SCAN+rVV10. The cations are in one fixed quasi-random arrangement. The film is a bulk cell with no surfaces, whose plane is held at this strain from the same composition's stress-free wurtzite phase (positive is tensile). Its height is free. Values in r²SCAN, PBEsol and LDA are each relaxed again in that functional, on its own lattice. Gaps are between the last filled and the first empty level on four k-points that include Γ, after a search for lower electronic states, and HSE06's are on the r²SCAN+rVV10 structures. Optical permittivities and Born charges are by perturbation theory, on k-points that our DFT code refines. The ions' harmonic response, the stiffness and the Berry phases are by finite differences on a shifted 2×2×2 k-mesh.", "definitions": "Permittivities are relative and at fixed strain, stiffnesses are at fixed field, and piezoelectric constants are the proper ones. All are those of one domain, with no part from moving walls, hopping defects or a change of phase. Axis 3 is c, from a cation to the anion that it bonds along c, and the tensors are averaged about it. d33f = e33/C33 and e31f = e31 − e33·C13/C33 are a clamped film's, kt² = e33²/(e33² + ε₀·ε33·C33), and the sound speed is the longitudinal one at open circuit. Stiffnesses are the slopes of the stress in the strained state, and C13 is that of σ3. The effective polar frequency is that at which one vibration with all the Born charges' strength would give the ions' part of the permittivity. The shifts are means along axis 3, for a field or a strain along it, and linearity is tested only there. Coordinations are Hoppe's effective ones.", "known_errors": ["Mean errors of r²SCAN+rVV10 against measurements at room temperature, with marks that were set beforehand: undoped wurtzites' stiffness, 5% on 15 values (mark 10%); undoped wurtzites' piezoelectric constants, 17% on 6 values (mark 20%); undoped wurtzites' static permittivity, 8% on 5 values (mark 15%); d33 in wurtzite alloys other than AlScN, 57% on 4 values (mark 30%), which misses; their gain in d33, 37% on 6 changes with doping (mark 50%); wurtzites' optical permittivity, 12% on 11 values (mark 10%) and 37% on 5 changes with doping (mark 50%), which misses.", "For GaN alone, the sizes were off by these amounts: static permittivity +0 to +1% (2 values); stiffness −2 to +5% (5 values); optical permittivity +1% (1 value).", "Most alloys' measured values are films' or resonators', and laboratories differ by up to about half, so that error may not all be the method's. Strained films, GaN's piezoelectric constants and hosts other than AlN, GaN and ZnO weren't checked against measurements.", "Against denser k-meshes, in three alloys, the semilocal permittivities, stiffnesses and e33 moved by 0.2% at most, and the shears' e by under 2%.", "In 8 polar cells VASP, along our DFT code's patterns of shifts, differed on average by 12.6% in the ions' part of ε33, 1.2% in e33 and 0.3% in C33.", "In 12 nitride alloys, the standard deviation between two or three quasi-random arrangements was 0 to 8% in e33, 1 to 12% in d33f and 0 to 5% in ε33."], "phases": {"wurtzite": {"static_permittivity_33": {"r²SCAN+rVV10": 12.11, "r²SCAN": 12.22, "PBEsol": 12.84, "LDA": 12.38}, "static_permittivity_11": {"r²SCAN+rVV10": 10.52, "r²SCAN": 10.54, "PBEsol": 11.18, "LDA": 10.86}, "optical_permittivity_33": {"r²SCAN+rVV10": 6.04, "r²SCAN": 6.02, "PBEsol": 6.58, "LDA": 6.41}, "optical_permittivity_11": {"r²SCAN+rVV10": 5.65, "r²SCAN": 5.63, "PBEsol": 6.17, "LDA": 6.01}, "e33_C_per_m2": {"r²SCAN+rVV10": 0.53, "r²SCAN": 0.46, "PBEsol": 0.52, "LDA": 0.6}, "e31_C_per_m2": {"r²SCAN+rVV10": -0.73, "r²SCAN": -0.71, "PBEsol": -0.73, "LDA": -0.77}, "e15_C_per_m2": {"r²SCAN+rVV10": -0.57, "r²SCAN": -0.54, "PBEsol": -0.55, "LDA": -0.59}, "d33f_pm_per_V": {"r²SCAN+rVV10": 1.38, "r²SCAN": 1.22, "PBEsol": 1.44, "LDA": 1.55}, "e31f_C_per_m2": {"r²SCAN+rVV10": -0.9, "r²SCAN": -0.85, "PBEsol": -0.9, "LDA": -0.97}, "thickness_coupling_kt2_percent": {"r²SCAN+rVV10": 0.7, "r²SCAN": 0.5, "PBEsol": 0.7, "LDA": 0.8}, "C33_GPa": {"r²SCAN+rVV10": 381, "r²SCAN": 375, "PBEsol": 359, "LDA": 384}, "C11_GPa": {"r²SCAN+rVV10": 338, "r²SCAN": 337, "PBEsol": 319, "LDA": 337}, "C12_GPa": {"r²SCAN+rVV10": 169, "r²SCAN": 165, "PBEsol": 160, "LDA": 172}, "C13_GPa": {"r²SCAN+rVV10": 122, "r²SCAN": 118, "PBEsol": 117, "LDA": 127}, "C44_GPa": {"r²SCAN+rVV10": 71, "r²SCAN": 72, "PBEsol": 67, "LDA": 70}, "sound_speed_along_c_km_per_s": {"r²SCAN+rVV10": 7.71, "r²SCAN": 7.67, "PBEsol": 7.49, "LDA": 7.65}, "gap_eV": {"r²SCAN+rVV10": 1.97, "r²SCAN": 1.98, "PBEsol": 1.52, "LDA": 1.69, "HSE06": 2.9}, "lattice_constants_A": {"r²SCAN+rVV10": [3.151, 5.351], "r²SCAN": [3.159, 5.36], "PBEsol": [3.155, 5.358], "LDA": [3.126, 5.312]}, "what_explains_them_in_r²SCAN+rVV10": {"c_over_a": 1.698, "mean_u": 0.3698, "least_and_most_buckling_of_a_column_A": [0.51, 0.79], "volume_per_cation_site_A3": 23.0, "density_g_per_cm3": 6.461, "by_element": {"Ga": {"coordination": 4.0, "bond_A": 1.93, "bader_charge_e": 1.66, "born_charge_11_33_e": [2.63, 2.8], "shift_against_N_pm_per_MV_per_cm": 0.24, "shift_against_N_pm_per_percent_of_strain": 0.5}, "La": {"coordination": 4.0, "bond_A": 2.294, "bader_charge_e": 1.83, "born_charge_11_33_e": [3.91, 4.15], "shift_against_N_pm_per_MV_per_cm": 0.43, "shift_against_N_pm_per_percent_of_strain": 3.26}, "N": {"coordination": 3.8, "bond_A": 1.935, "bader_charge_e": -1.67, "born_charge_11_33_e": [-2.73, -2.92]}}, "mean_stress_in_the_plane_GPa": -12.1, "effective_polar_frequency_11_33_per_cm": [529, 505], "ions'_part_of_the_permittivity_33": {"linear": 6.07, "between fields of ±1 MV/cm": 6.07}, "with_the_ions_clamped": {"e33_C_per_m2": -1.05, "C33_GPa": 455}, "ions'_part_of_e33_C_per_m2": {"linear": 1.57, "between strains of ±0.5%": 1.57}}}}, "changes": {"from": "GaN with La on 8.33% of the cation sites, as a (0001) film at 0% biaxial strain", "the wurtzite phase's static permittivity along c": {"r²SCAN+rVV10": -0.32, "r²SCAN": -0.32, "PBEsol": -0.39, "LDA": -0.34, "methods_agree_on_the_sign": "yes"}, "the wurtzite phase's e33, in C/m²": {"r²SCAN+rVV10": -0.39, "r²SCAN": -0.4, "PBEsol": -0.41, "LDA": -0.39, "methods_agree_on_the_sign": "yes"}, "the wurtzite phase's d33 with its plane clamped, in pm/V": {"r²SCAN+rVV10": -1.35, "r²SCAN": -1.35, "PBEsol": -1.49, "LDA": -1.37, "methods_agree_on_the_sign": "yes"}, "the wurtzite phase's thickness coupling kt², in %": {"r²SCAN+rVV10": -1.5, "r²SCAN": -1.4, "PBEsol": -1.6, "LDA": -1.7, "methods_agree_on_the_sign": "yes"}, "the wurtzite phase's C33, in GPa": {"r²SCAN+rVV10": 44, "r²SCAN": 42, "PBEsol": 43, "LDA": 45, "methods_agree_on_the_sign": "yes"}}, "r²SCAN+rVV10_structure_of_the_wurtzite_phase": {"cell_A": [[9.453, 0.0, 0.0], [0.0, 10.915, 0.0], [0.0, 0.0, 10.701]], "fractional_positions": {"Ga": "0.9972 0.0034 0.9996; 0.1630 0.2512 0.9983; 0.0021 0.1685 0.2488; 0.1580 0.4166 0.2446; 0.9939 0.9987 0.4975; 0.1571 0.2523 0.4970; 0.9988 0.1669 0.7473; 0.1624 0.4172 0.7580; 0.9953 0.5015 0.9995; 0.1621 0.7501 0.0019; 0.0017 0.6681 0.2475; 0.1604 0.9168 0.2429; 0.9921 0.4985 0.4996; 0.1574 0.7548 0.4963; 0.0029 0.6637 0.7492; 0.1580 0.9131 0.7593; 0.3309 0.0009 0.9988; 0.4997 0.2452 0.0107; 0.3273 0.1734 0.2444; 0.5075 0.4086 0.2412; 0.5095 0.2456 0.4867; 0.3276 0.1595 0.7547; 0.3268 0.5048 0.0131; 0.4962 0.7524 0.9930; 0.3276 0.6793 0.2467; 0.4991 0.9230 0.2384; 0.5046 0.7549 0.5107; 0.3262 0.6721 0.7570; 0.5019 0.9159 0.7598; 0.6689 0.0024 0.9975; 0.8321 0.2499 0.9971; 0.6721 0.1629 0.2482; 0.8377 0.4101 0.2501; 0.6773 0.9940 0.4946; 0.8334 0.2480 0.4972; 0.6671 0.1542 0.7417; 0.8421 0.4146 0.7498; 0.6706 0.5004 0.0053; 0.8372 0.7540 0.9924; 0.8409 0.9219 0.2458; 0.6800 0.4955 0.5061; 0.8385 0.7506 0.5108; 0.6720 0.6696 0.7476; 0.8372 0.9177 0.7497", "La": "0.3399 0.0018 0.5033; 0.5081 0.3993 0.7673; 0.3329 0.4998 0.4905; 0.6642 0.6759 0.2625", "N": "0.0012 0.0074 0.1808; 0.1629 0.2533 0.1787; 0.9973 0.1626 0.4338; 0.1339 0.4068 0.4212; 0.0010 0.0018 0.6828; 0.1671 0.2509 0.6847; 0.9985 0.1680 0.9307; 0.1635 0.4182 0.9418; 0.9955 0.5029 0.1817; 0.1619 0.7508 0.1822; 0.9961 0.6630 0.4342; 0.1417 0.9115 0.4214; 0.0031 0.4982 0.6837; 0.1631 0.7527 0.6825; 0.0004 0.6654 0.9312; 0.1614 0.9164 0.9418; 0.3279 0.0057 0.1870; 0.5026 0.2405 0.1886; 0.3292 0.1988 0.4206; 0.5350 0.4065 0.4234; 0.3276 0.9915 0.7195; 0.4945 0.2103 0.6631; 0.3326 0.1708 0.9379; 0.4947 0.4175 0.9790; 0.3325 0.5040 0.2021; 0.4750 0.7652 0.1672; 0.3349 0.7026 0.4267; 0.5325 0.9028 0.4162; 0.3191 0.5085 0.7064; 0.4969 0.7509 0.6942; 0.3282 0.6683 0.9389; 0.5020 0.9207 0.9394; 0.6714 0.9997 0.1795; 0.8361 0.2464 0.1818; 0.6741 0.1581 0.4304; 0.8354 0.4123 0.4332; 0.6685 0.9894 0.6806; 0.8299 0.2481 0.6826; 0.6636 0.1694 0.9289; 0.8319 0.4154 0.9322; 0.6753 0.4822 0.1804; 0.8575 0.7645 0.1702; 0.6690 0.6647 0.4765; 0.8371 0.9100 0.4313; 0.6906 0.5071 0.6839; 0.8410 0.7530 0.6920; 0.6665 0.6669 0.9360; 0.8335 0.9210 0.9309"}}, "run_times": ["one phase's search with PET-MAD, and its r²SCAN+rVV10 relaxations in our DFT code (96 atoms): 190 s on 4 vCPUs (AMD EPYC).", "one phase's search with PET-MAD, and its r²SCAN+rVV10 relaxations in our DFT code (96 atoms): 157 s on 8 vCPUs (AMD EPYC).", "one phase's r²SCAN+rVV10 relaxations in our DFT code as a clamped film, with starts and steps from PET-MAD (96 atoms): 134 s on 8 vCPUs (AMD EPYC).", "r²SCAN+rVV10 relaxations and responses to fields and strains, for 1 phase, in our DFT code (96 atoms): 141 s on one H200.", "the phases relaxed again in r²SCAN, in our DFT code, with steps from PET-MAD (96 atoms): 125 s on 8 vCPUs (AMD EPYC).", "r²SCAN relaxations and responses to fields and strains, for 1 phase, in our DFT code (96 atoms): 76 s on one H200.", "the phases relaxed again in PBEsol, in our DFT code, with steps from PET-MAD (96 atoms): 107 s on 8 vCPUs (AMD EPYC).", "PBEsol relaxations and responses to fields and strains, for 1 phase, in our DFT code (96 atoms): 71 s on one H200.", "the phases relaxed again in LDA, in our DFT code, with steps from PET-MAD (96 atoms): 96 s on 8 vCPUs (AMD EPYC).", "LDA relaxations and responses to fields and strains, for 1 phase, in our DFT code (96 atoms): 58 s on one H200.", "HSE06 single points in our DFT code, with a search for lower electronic states (96 atoms): 12 s on one H200."]}